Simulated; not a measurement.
{"material": "Li2MgIn", "space_group": "Fm-3m (225)", "method": "Plane-wave PAW DFT in our DFT code, on a perfect, fully ordered crystal, which may really be disordered, or stable only at another pressure or temperature. The main method, r²SCAN, relaxed it at 0 K within its space group, and searched its primitive cell for a lower electronic or magnetic state. Its Fermi surface is in r²SCAN, PBEsol, LAK (the meta-GGA of Lebeda, Aschebrock and Kümmel), HSE06 and r²SCAN with spin–orbit coupling, all from that structure and any moments, with no further search. Spin–orbit coupling is left out unless it's named. The interpolated bands were cut into sheets at a row of energies, for a thermal mean at 295 K, and Chambers's formula was summed over the electrons' semiclassical orbits on them, without magnetic breakdown. Except in any section on phonons, the scattering isn't calculated. Every state is assumed to have either the same mean free path λ or the same relaxation time, whose size then cancels from the weak-field Hall coefficient.", "definitions": "The Hall tensor R is that of E = (R B) × J, and is negative for electrons. Its mean is a third of its trace. The Hall density is 1/|eR|, from that mean, and counts the carriers only for a single round pocket. ρλ is the resistivity times an equal path, and its mean is that of the mean conductivity. The Hall mobility is the size of the mean R over the mean resistivity, so in an anisotropic metal it mixes directions. It's left out where the anisotropy is extreme, or puts it above the mobility for every choice of axes. The ballistic conductance is per area of the named plane. x lies along a, y in the plane of a and b, and z at right angles to both.", "tests": "Our tests, as shares of a Hall tensor's largest component (or of 0.5e-10 m³/C, if that is more), for assumed scattering: in the main method, finer meshes and sheets moved about 4,000 metals' tensors at 0 K by a median 0.3%, about one in 100 by over 10%, and the worst by 56%. Our own sum over the triangles stands in for the orbits where the usual sheets failed, where ρλ differs over tenfold between directions, or where the tensors at 0 and 295 K lie very far apart. In PBEsol, VASP with BoltzTraP2 repeated 131 cells of up to 8 atoms within a median 2.5% for equal paths and 5% for equal times, though a tenth were over about 20% off, and the worst 73%. The finer settings moved the mean transverse magnetoresistance at 100 T nm by a median 0.3% of itself and up to 20%, where it's over 0.001%. HSE06's k-mesh is twice as coarse as the others', and neither it nor the phonons' meshes were tested.", "lab_check": "Our Hall coefficients missed their lab check, which was fixed beforehand for equal paths. In 15 nonmagnetic compounds at room temperature, two of them silicides and none an aluminide, the main method's differed from the measured ones by a median 59%, with one sign wrong, and 5 of 14 elements' signs were wrong too. For equal times the compounds' differed by 57%, with no sign wrong. With the phonons' own scattering they differed by 39%, with no sign wrong, in the 14 that gave a value. Most of the measurements are of films or were read off figures, and three doubtful ones were left out. Other studies of three of our worst misses, which we looked for only afterwards, differ from those used by up to tenfold and lie nearer to ours, so these figures may overstate our errors up to twofold.", "series": ["Crystals in Fm-3m with 1 In, 1 Mg and 2 X in the primitive cell: Hall coefficients", "Crystals in Fm-3m with 2 Li, 1 Mg and 1 X in the primitive cell: Hall coefficients"], "with_the_phonons'_scattering": {"method": "The linearised Boltzmann equation was solved at 295 K, at each functional's own 0 K lattice and without spin–orbit coupling, with harmonic phonons and their couplings from density-functional perturbation theory. It leaves out thermal expansion, anharmonicity, defects and all other scattering. The mean free path is ρλ over the resistivity, averaged over three axes.", "by_method": {"r²SCAN": {"Hall_coefficient_1e-10_m3_C": 1.56, "resistivity_uohm_cm": 8.77, "mean_free_path_nm": 13.3, "Hall_mobility_cm2_V_s": 18.0, "cell_lengths_A": [6.677, 6.677, 6.677]}, "PBEsol": {"Hall_coefficient_1e-10_m3_C": 1.37, "resistivity_uohm_cm": 8.97, "mean_free_path_nm": 12.6, "Hall_mobility_cm2_V_s": 15.0, "cell_lengths_A": [6.635, 6.635, 6.635]}, "RPBE": {"Hall_coefficient_1e-10_m3_C": 1.15, "resistivity_uohm_cm": 10.2, "mean_free_path_nm": 11.4, "Hall_mobility_cm2_V_s": 11.0, "cell_lengths_A": [6.819, 6.819, 6.819]}}, "the_resistivity's_lab_check": "This method missed its lab check. At room temperature the main method differed from the measured phonon-limited resistivities of 10 compounds by a factor of 1.6 on average (7 too low). Studies of one compound can differ by 70%. It differed from 16 less certain values, most of which include defects' resistance, by a factor of 1.9 on average (15 too low)."}, "Hall_coefficient_at_295_K_for_assumed_scattering_1e-10_m3_C": {"r²SCAN": {"equal_mean_free_paths": 1.18, "equal_relaxation_times": 1.01}, "PBEsol": {"equal_mean_free_paths": 0.972, "equal_relaxation_times": 0.725}, "LAK": {"equal_mean_free_paths": 1.18, "equal_relaxation_times": 0.975}, "HSE06": {"equal_mean_free_paths": 1.14, "equal_relaxation_times": 0.954}, "r²SCAN with spin–orbit coupling": {"equal_mean_free_paths": 1.19, "equal_relaxation_times": 0.939}}, "its_mean_for_equal_paths": {"sign": "All 5 methods with a value have it positive, though they share that assumption.", "range_across_methods_1e-10_m3_C": 0.218, "as_percent_of_their_mean_size": 19.0}, "from_that_mean": {"r²SCAN": {"sign": "as of holes", "Hall_density_1e22_per_cm3": 5.27, "Hall_density_per_atom": 0.981, "Hall_mobility_for_each_nm_of_path_cm2_V_s": 1.02}, "PBEsol": {"sign": "as of holes", "Hall_density_1e22_per_cm3": 6.42, "Hall_density_per_atom": 1.19, "Hall_mobility_for_each_nm_of_path_cm2_V_s": 0.855}, "LAK": {"sign": "as of holes", "Hall_density_1e22_per_cm3": 5.27, "Hall_density_per_atom": 0.98, "Hall_mobility_for_each_nm_of_path_cm2_V_s": 1.02}, "HSE06": {"sign": "as of holes", "Hall_density_1e22_per_cm3": 5.48, "Hall_density_per_atom": 1.02, "Hall_mobility_for_each_nm_of_path_cm2_V_s": 0.983}, "r²SCAN with spin–orbit coupling": {"sign": "as of holes", "Hall_density_1e22_per_cm3": 5.25, "Hall_density_per_atom": 0.976, "Hall_mobility_for_each_nm_of_path_cm2_V_s": 1.01}}, "by_band_in_r²SCAN_for_equal_paths": {"about": "The bands near the Fermi level, upwards in energy, but for those with next to no part. Two that a screw axis sticks together on a face of the zone count as one.", "bands": [{"percent_of_the_conductivity": 5.9, "part_of_the_mean_Hall_coefficient_1e-10_m3_C": 0.486}, {"percent_of_the_conductivity": 36.7, "part_of_the_mean_Hall_coefficient_1e-10_m3_C": 1.38}, {"percent_of_the_conductivity": 49.1, "part_of_the_mean_Hall_coefficient_1e-10_m3_C": 0.274}, {"percent_of_the_conductivity": 8.3, "part_of_the_mean_Hall_coefficient_1e-10_m3_C": -0.952}]}, "magnetoresistance": {"about": "The rise of the resistivity in a field, in % and to no finer than 0.001, for equal paths. It depends only on the field times the path. A mean is over fields and currents along x, y and z. These values have no lab check.", "transverse_mean": {"r²SCAN": {"100 T nm": 0.73, "1000 T nm": 28.0}, "PBEsol": {"100 T nm": 0.7, "1000 T nm": 28.0}, "LAK": {"100 T nm": 0.73, "1000 T nm": 28.0}, "HSE06": {"100 T nm": 0.73, "1000 T nm": 28.0}, "r²SCAN with spin–orbit coupling": {"100 T nm": 0.66, "1000 T nm": 27.0}}, "longitudinal_mean": {"r²SCAN": {"100 T nm": 0.38, "1000 T nm": 15.0}, "PBEsol": {"100 T nm": 0.37, "1000 T nm": 14.0}, "LAK": {"100 T nm": 0.36, "1000 T nm": 15.0}, "HSE06": {"100 T nm": 0.38, "1000 T nm": 15.0}, "r²SCAN with spin–orbit coupling": {"100 T nm": 0.36, "1000 T nm": 15.0}}}, "Fermi_surface": {"r²SCAN": {"rho_lambda_1e-16_ohm_m2": 11.7, "mean_speed_1e5_m_s": 10.8, "ballistic_conductance_1e15_S_m2": {"(001)": 0.618, "(110)": 0.641, "(111)": 0.664}}, "PBEsol": {"rho_lambda_1e-16_ohm_m2": 11.4, "mean_speed_1e5_m_s": 10.1, "ballistic_conductance_1e15_S_m2": {"(001)": 0.634, "(110)": 0.658, "(111)": 0.681}}, "LAK": {"rho_lambda_1e-16_ohm_m2": 11.6, "mean_speed_1e5_m_s": 11.1, "ballistic_conductance_1e15_S_m2": {"(001)": 0.619, "(110)": 0.642, "(111)": 0.668}}, "HSE06": {"rho_lambda_1e-16_ohm_m2": 11.6, "mean_speed_1e5_m_s": 11.5, "ballistic_conductance_1e15_S_m2": {"(001)": 0.621, "(110)": 0.644, "(111)": 0.668}}, "r²SCAN with spin–orbit coupling": {"rho_lambda_1e-16_ohm_m2": 11.8, "mean_speed_1e5_m_s": 10.6, "ballistic_conductance_1e15_S_m2": {"(001)": 0.613, "(110)": 0.635, "(111)": 0.657}}}, "at_0_K": {"Hall_coefficient_1e-10_m3_C": {"r²SCAN": {"equal_mean_free_paths": 1.18, "equal_relaxation_times": 1.01}}, "largest_change_of_a_component_with_finer_meshes_and_sheets_in_r²SCAN": {"equal_mean_free_paths": {"1e-10_m3_C": 0.002, "percent_of_the_largest_component": 0.1}, "equal_relaxation_times": {"1e-10_m3_C": 0.003, "percent_of_the_largest_component": 0.3}}}, "copper_calculated_likewise": {"Hall_coefficient_at_295_K_1e-10_m3_C": {"with_the_phonons'_scattering": {"r²SCAN": -0.399, "PBEsol": -0.389, "RPBE": -0.477}, "equal_mean_free_paths": {"r²SCAN": -0.357, "PBEsol": -0.358, "LAK": -0.35, "HSE06": -0.375}, "equal_relaxation_times": {"r²SCAN": -0.452, "PBEsol": -0.453, "LAK": -0.444, "HSE06": -0.472}}, "transverse_magnetoresistance_at_100_T_nm_percent": {"r²SCAN": 0.027, "PBEsol": 0.027, "LAK": 0.027, "HSE06": 0.028}}, "structure_in_r²SCAN": {"conventional_cell": {"lengths_A": [6.6768, 6.6768, 6.6768], "angles_deg": [90.0, 90.0, 90.0]}, "primitive_vectors_A": [[0.0, 3.3384, 3.3384], [3.3384, 0.0, 3.3384], [3.3384, 3.3384, 0.0]], "fractional_sites": [["Li", 0.25, 0.25, 0.25], ["Li", 0.75, 0.75, 0.75], ["Mg", 0.0, 0.0, 0.0], ["In", 0.5, 0.5, 0.5]]}, "run_times": ["r²SCAN relaxation of the crystal, with a search for lower electronic states, in our DFT code (4 atoms): 18 s on 32 vCPUs (Intel Xeon).", "r²SCAN Fermi sheets at 295 K, with their orbits in a magnetic field, in our DFT code (4 atoms): 156 s on 16 vCPUs (AMD EPYC 9755).", "r²SCAN Fermi sheets at 0 K, with their orbits in a magnetic field, in our DFT code, 2 runs (4 atoms): 20 to 29 s each on 16 vCPUs (AMD EPYC 9755).", "PBEsol Fermi sheets at 295 K, with their orbits in a magnetic field, in our DFT code (4 atoms): 45 s on 16 vCPUs (Intel Xeon).", "LAK Fermi sheets at 295 K, with their orbits in a magnetic field, in our DFT code (4 atoms): 105 s on 16 vCPUs (AMD EPYC 9755).", "HSE06 Fermi sheets at 295 K, with their orbits in a magnetic field, in our DFT code (4 atoms): 123 s on 16 vCPUs (AMD EPYC 9755).", "r²SCAN with spin–orbit coupling Fermi sheets at 295 K, with their orbits in a magnetic field, in our DFT code (4 atoms): 93 s on 16 vCPUs (AMD EPYC 9755).", "r²SCAN phonons and their Hall coefficient, in our DFT code (4 atoms): 873 s on 32 vCPUs (Intel Xeon).", "PBEsol relaxation of the crystal, with a search for lower electronic states, in our DFT code (4 atoms): 18 s on 32 vCPUs (Intel Xeon).", "PBEsol phonons and their Hall coefficient, in our DFT code (4 atoms): 278 s on 32 vCPUs (Intel Xeon).", "RPBE relaxation of the crystal, with a search for lower electronic states, in our DFT code (4 atoms): 19 s on 32 vCPUs (Intel Xeon).", "RPBE phonons and their Hall coefficient, in our DFT code (4 atoms): 498 s on 32 vCPUs (Intel Xeon)."]}